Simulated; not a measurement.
{"subject": "Diffusion of one Zn adatom at a B step (with a triangular microfacet) of Re(0001)", "series": ["Adatoms at a B step (with a triangular microfacet) of Re(0001), in which the adatom changes", "Zn adatoms at a B step (with a triangular microfacet) of metals' close-packed faces, in which the substrate's metal changes"], "substrate": "The cell has Re₁₀₈ and one adatom, in 8.25 × 19.58 Å at 90°, and is 25.1 Å high. It was cut from the hcp crystal (a = 2.752 Å in r²SCAN+rVV10, and r²SCAN+rVV10's c/a of 1.618), with close-packed rows along x, and its lowest 54 atoms are held. The slab is the vicinal (1 0 -1 8) face, whose straight steps have no kinks and lie only four or five rows apart. The clean slab was relaxed in each semilocal method, also from one random shake, which found nothing lower by over 0.02 eV. No other reconstruction was tried, whatever the real face does.", "method": {"r²SCAN+rVV10": "Plane-wave PAW in the DFT code, with a cutoff of 450 eV (the middle of a smooth one), 4 × 2 k-points shifted off Γ, Gaussian smearing of 0.15 eV extrapolated to zero, and a dipole correction. Sites and saddles were run without spin, unless a test of each found a lower magnetic state. Each site and saddle is converged to 0.03 eV/Å on DFT's own forces, and each saddle's DFT curvature along its path is negative or nearly zero, unless a doubt says otherwise. Forces had an SCF tolerance of 1e-6 eV an atom, which is looser than the default. Each energy had the default, and the program's search for lower electronic states.", "PBEsol": "Converged in the same way at its own lattice constant (-0.0%), with a cutoff of 420 eV. Its points began at r²SCAN+rVV10's, and it had no search of its own for other sites or paths.", "RPBE": "Converged in the same way at its own lattice constant (+1.2%), with a cutoff of 420 eV. r²SCAN+rVV10's points didn't give its barriers, so it had a search of its own, from those paths.", "search": "The learned potential PET-MAD-S v1.6.0, corrected to this case's 39 r²SCAN+rVV10 points, proposed the structures. From 17 unlike places it found 8 sites and traced 7 paths between sites, and 3 exchanges with one surface atom, of which DFT followed the lowest if it came within about 0.6 eV of the hops. Every energy here is DFT's, but which sites a saddle joins, and the stability of each point in other directions, rest on that corrected potential. An exchange that DFT didn't follow can still end far below the adatom's lowest site.", "left_out": "The energies have no zero-point or thermal part, and no spin–orbit coupling. The cell is neutral, and the surface has no defects but those named."}, "known_errors": ["Against 5 measured barriers along steps, r²SCAN+rVV10's median error is 35% (0.27 eV), and against 10 measured Ehrlich–Schwoebel barriers it is 0.15 eV (120% of their mean size), with 0.68 eV the worst. PBEsol's are 39% and 136%, and RPBE's 30% and 98%. Always guessing the median measured value would err by 18% and 0.05 eV (44%), so both miss our marks. It was noticed afterwards that one measured descent probably counts from a trap at the step's brink. Counted so, r²SCAN+rVV10's median error falls to 0.10 eV (85%), which still misses. Real steps have kinks, at which descent can be easier. On flat faces, mostly of metals, r²SCAN+rVV10's barriers have a median error of 26% against 87 measurements, which misses our mark of 20%.", "Against 26 measured adsorption energies of metal atoms, nearly all on metals, r²SCAN+rVV10's median error is 26% (0.53 eV; always guessing the measured median gives 15%), and it binds too strongly in 21. That misses our mark of 10%.", "A harder search from other starts, begun on another potential, was made for 7 random cases of this sort (1 slower one had not ended, and may do worse). It changed none of 27 barriers by over 0.03 eV, and 1 more had a value in only one of the searches. Rearranged structures are only met by chance, and it met one over 0.1 eV below the usual search's lowest in none of those cases.", "In 4 random cases at steps, one more layer with a finer k-mesh and more vacuum changed barriers by a mean of 0.02 eV (4% of their mean size) and at most 0.05 eV, and adsorption energies by a mean of 0.01 eV (1% or less of their mean size) and at most 0.01 eV. It changed one case's Ehrlich–Schwoebel barriers by more, from +0.09 to -0.06 eV by a hop, and from -0.07 to -0.16 by exchange. Wider terraces weren't tried. "], "meanings": "An adsorption energy is from the clean slab and the free atom, and is negative where the atom binds. The terrace's hop runs along the step, between the first and second rows behind the edge's own. A barrier for descending counts from the lowest site at the brink, or from the terrace's if the brink has none. An Ehrlich–Schwoebel barrier is the descent's saddle less that of the terrace's hop. In an exchange the adatom takes the place of an atom of the edge, and pushes it out to the step's foot. Exchange on the terrace and along the foot isn't covered, though on some (100) faces it is the terrace's easier move.", "doubts": ["Some of these results are doubtful; see the notes after them."], "energies_eV": {"barrier for hopping on the terrace": {"r²SCAN+rVV10": 0.162, "PBEsol": 0.146, "RPBE": 0.126}, "barrier for hopping along the step's foot": {"r²SCAN+rVV10": 0.414, "PBEsol": 0.389, "RPBE": 0.315}, "barrier for descending by a hop": {"r²SCAN+rVV10": 0.309, "PBEsol": 0.31, "RPBE": 0.206}, "energy at the step's foot, from the terrace": {"PBEsol": -0.416, "RPBE": -0.243}, "adsorption energy at the step's foot": {"r²SCAN+rVV10": -2.247, "PBEsol": -2.168, "RPBE": -1.292}}, "agreement_between_methods": ["The barrier for hopping along the step's foot spans 0.099 eV among these 3 methods, or 27% of their mean size.", "The adsorption energy at the step's foot spans 0.955 eV among these 3 methods, or 50% of their mean size.", "They agree on the sign of each energy that more than one of them gives."], "rates_per_second": {"about": "At 25, 100, 250 and 400 °C, for crossing one copy of that saddle from the site that its barrier counts from, by transition-state theory with no tunnelling or recrossing. Every method takes r²SCAN+rVV10's prefactors, which treat the adatom alone, on a held slab, as a quantum harmonic oscillator. The prefactors haven't been checked against measurements, and an error of 0.1 eV in a barrier changes a rate 49-fold at 25 °C and 5.6-fold at 400 °C.", "hopping on the terrace": {"prefactor": "2.0e12, 2.0e12, 2.0e12, 2.0e12 (from vibrations of 2.2, 2.6 and 5.4 THz at the site, and 2.8 and 5.3 THz across the saddle)", "note": "The barrier is under 3 kT from 250 °C in RPBE, and from 400 °C in r²SCAN+rVV10 and PBEsol. The motion is then no longer by separate hops, and the rate is only a scale.", "r²SCAN+rVV10": "3.7e9, 1.3e10, 5.6e10, 1.2e11", "PBEsol": "6.9e9, 2.2e10, 7.9e10, 1.6e11", "RPBE": "1.5e10, 4.0e10, 1.2e11, 2.3e11", "fastest_over_slowest": "4.1, 3.1, 2.2, 1.9"}, "hopping along the step's foot": {"prefactor": "2.3e12, 2.3e12, 2.3e12, 2.3e12 (from vibrations of 2.4, 4.0 and 5.0 THz at the site, and 4.3 and 4.9 THz across the saddle)", "r²SCAN+rVV10": "2.3e5, 5.8e6, 2.3e8, 1.8e9", "PBEsol": "6.0e5, 1.3e7, 4.1e8, 2.8e9", "RPBE": "1.1e7, 1.3e8, 2.1e9, 9.9e9", "fastest_over_slowest": "47, 22, 9, 5.5"}, "descending by a hop": {"prefactor": "1.9e12, 1.9e12, 1.9e12, 1.9e12 (from vibrations of 1.6, 2.5 and 5.1 THz at the site, and 2.4 and 4.5 THz across the saddle)", "r²SCAN+rVV10": "1.1e7, 1.3e8, 2.0e9, 9.1e9", "PBEsol": "1.1e7, 1.2e8, 1.9e9, 8.9e9", "RPBE": "6.2e8, 3.1e9, 1.9e10, 5.4e10", "fastest_over_slowest": "57, 25, 10, 6"}}, "sites_and_saddles_in_r²SCAN+rVV10": {"terrace site": {"nearest_neighbours_A": "2 Re at 2.59, 1 Re at 2.65", "distance_beyond_the_edge's_row_A": -3.02, "height_over_the_edge's_row_A": 2.13, "most_displaced_atom_of_the_slab": "Re, by 0.07 Å", "adatom's_Bader_charge_e": 0.14, "adatom's_Hirshfeld_moment_muB": 0.0, "change_in_the_work_function_eV": -0.24, "atoms_around_the_adatom_A": "Zn 0.00 0.00 0.00; Re 1.42 1.19 -1.81; Re -1.42 1.19 -1.81; Re 0.00 -1.16 -2.38; Re 0.00 3.41 -1.39; Re 2.74 -1.11 -2.40; Re -2.74 -1.11 -2.40"}, "saddle on the terrace": {"energy_over_the_terrace_site_eV": 0.162, "nearest_neighbours_A": "1 Re at 2.53, 1 Re at 2.56", "distance_beyond_the_edge's_row_A": -3.53, "height_over_the_edge's_row_A": 2.17, "most_displaced_atom_of_the_slab": "Re, by 0.08 Å", "adatom's_Bader_charge_e": 0.16, "adatom's_Hirshfeld_moment_muB": 0.0, "change_in_the_work_function_eV": -0.26, "adatom's_rough_share_of_the_motion_along_the_path": 0.98, "atoms_around_the_adatom_A": "Zn 0.00 0.00 0.00; Re -0.58 1.73 -1.74; Re 0.86 -0.66 -2.32; Re -1.91 -0.61 -2.29; Re 2.20 1.67 -1.74; Re -3.31 1.68 -1.77; Re -0.54 -2.93 -2.84"}, "site at the brink": {"energy_over_the_terrace_site_eV": 0.074, "nearest_neighbours_A": "2 Re at 2.60, 1 Re at 2.70", "distance_beyond_the_edge's_row_A": -1.6, "height_over_the_edge's_row_A": 2.17, "most_displaced_atom_of_the_slab": "Re, by 0.05 Å", "adatom's_Bader_charge_e": 0.13, "adatom's_Hirshfeld_moment_muB": 0.0, "change_in_the_work_function_eV": -0.21, "atoms_around_the_adatom_A": "Zn 0.00 0.00 0.00; Re 1.41 -0.20 -2.18; Re -1.41 -0.20 -2.18; Re 0.00 2.07 -1.74; Re 0.00 -2.48 -2.76; Re 2.76 2.05 -1.75; Re -2.76 2.05 -1.75; Re 0.00 1.10 -4.03"}, "saddle of the descent by a hop": {"energy_over_the_terrace_site_eV": 0.383, "nearest_neighbours_A": "2 Re at 2.61", "distance_beyond_the_edge's_row_A": 1.17, "height_over_the_edge's_row_A": 1.89, "most_displaced_atom_of_the_slab": "Re, by 0.05 Å", "adatom's_Bader_charge_e": 0.1, "adatom's_Hirshfeld_moment_muB": 0.0, "change_in_the_work_function_eV": -0.17, "adatom's_rough_share_of_the_motion_along_the_path": 1.0, "atoms_around_the_adatom_A": "Zn 0.00 0.00 0.00; Re -1.41 -0.70 -2.08; Re 1.42 -0.70 -2.08; Re 0.00 0.69 -3.80; Re 0.00 -2.95 -2.57; Re -4.13 -0.71 -2.08"}, "site at the step's foot": {"nearest_neighbours_A": "1 Re at 2.62, 2 Re at 2.71, 2 Re at 2.75", "distance_beyond_the_edge's_row_A": 2.37, "height_over_the_edge's_row_A": 0.03, "most_displaced_atom_of_the_slab": "Re, by 0.18 Å", "adatom's_Bader_charge_e": 0.11, "adatom's_Hirshfeld_moment_muB": 0.0, "change_in_the_work_function_eV": -0.03, "atoms_around_the_adatom_A": "Zn 0.00 0.00 0.00; Re 0.00 -0.91 -2.45; Re -1.41 -2.25 -0.55; Re 1.41 -2.25 -0.55; Re -1.39 1.45 -1.88; Re 1.39 1.45 -1.88; Re -2.75 -0.91 -2.26; Re 2.75 -0.91 -2.26; Re 0.00 3.75 -1.40"}, "saddle along the step's foot": {"energy_over_the_terrace_site_eV": 0.012, "nearest_neighbours_A": "1 Re at 2.53, 1 Re at 2.54, 2 Re at 2.91", "distance_beyond_the_edge's_row_A": 2.43, "height_over_the_edge's_row_A": 0.16, "most_displaced_atom_of_the_slab": "Re, by 0.12 Å", "adatom's_Bader_charge_e": 0.19, "adatom's_Hirshfeld_moment_muB": 0.0, "change_in_the_work_function_eV": -0.05, "adatom's_rough_share_of_the_motion_along_the_path": 0.94, "atoms_around_the_adatom_A": "Zn 0.00 0.00 0.00; Re 0.00 -2.44 -0.66; Re 0.00 1.47 -2.07; Re -1.37 -0.94 -2.39; Re 1.37 -0.94 -2.39; Re -2.74 -2.34 -0.69; Re 2.74 -2.34 -0.69; Re -2.74 1.41 -2.08; Re 2.74 1.41 -2.08"}}, "clean_surface": {"work_function_eV": {"r²SCAN+rVV10": 4.77, "PBEsol": 4.76, "RPBE": 4.51}}, "free_atom": {"moment_muB": {"r²SCAN+rVV10": 0.0, "PBEsol": 0.0, "RPBE": 0.0}}, "notes_on_the_results": {"doubts": ["The separate search in RPBE gave a lower barrier for descending by a hop. Its saddle isn't quite r²SCAN+rVV10's, so the difference may be a missed path's, and not the functional's."]}, "run_times": ["r²SCAN+rVV10 relaxation of a bulk metal in the DFT code (2 atoms): 15 s on 8 vCPUs (AMD EPYC).", "r²SCAN+rVV10 relaxation of a clean slab (108 atoms): 2,513 s on 16 vCPUs (AMD EPYC 9755).", "search for sites and paths on the learned potential PET-MAD-S v1.6.0 (109 atoms): 313 s on 8 vCPUs (Intel Xeon).", "r²SCAN+rVV10 single points that steer the search in the DFT code, 5 runs (109 atoms): 12 to 30 s each on one H100.", "search for sites and paths on the learned potential PET-MAD-S v1.6.0, corrected to the DFT points so far, 7 runs (109 atoms): 194 to 1,965 s each on 8 vCPUs (AMD EPYC, Intel Xeon).", "r²SCAN+rVV10 points that settle a minimum, and its search for lower states, in the DFT code, 4 runs (109 atoms): 67 to 96 s each on one H100.", "r²SCAN+rVV10 points that settle a saddle, and its search for lower states, in the DFT code, 3 runs (109 atoms): 66 to 72 s each on one H100.", "r²SCAN+rVV10 single point of a clean slab, with the search for lower states, in the DFT code (108 atoms): 2,092 s on 16 vCPUs (AMD EPYC 9755).", "r²SCAN+rVV10 states of a free atom in the DFT code (1 atoms): 23 s on 8 vCPUs (AMD EPYC).", "r²SCAN+rVV10 single points for the adatom's vibrations in the DFT code, 6 runs (109 atoms): 35 to 47 s each on one H100.", "PBEsol relaxation of a bulk metal in the DFT code (2 atoms): 9 s on 8 vCPUs (AMD EPYC).", "PBEsol relaxation of a clean slab, 2 runs (108 atoms): 116 to 790 s each on 16 vCPUs (AMD EPYC, AMD EPYC 9755).", "PBEsol single point of a clean slab, with the search for lower states, in the DFT code (108 atoms): 512 s on 16 vCPUs (AMD EPYC).", "PBEsol states of a free atom in the DFT code (1 atoms): 11 s on 8 vCPUs (AMD EPYC).", "PBEsol points that settle a minimum, and its search for lower states, in the DFT code, 3 runs (109 atoms): 49 to 56 s each on one H100.", "PBEsol points that settle a saddle, and its search for lower states, in the DFT code, 3 runs (109 atoms): 38 to 46 s each on one H100.", "RPBE relaxation of a bulk metal in the DFT code (2 atoms): 8 s on 8 vCPUs (AMD EPYC).", "RPBE relaxation of a clean slab, 2 runs (108 atoms): 121 to 845 s each on 16 vCPUs (AMD EPYC, AMD EPYC 9755).", "RPBE single point of a clean slab, with the search for lower states, in the DFT code (108 atoms): 647 s on 16 vCPUs (AMD EPYC).", "RPBE states of a free atom in the DFT code (1 atoms): 7 s on 8 vCPUs (AMD EPYC).", "RPBE points that settle a minimum, and its search for lower states, in the DFT code, 5 runs (109 atoms): 41 to 119 s each on one H100.", "RPBE points that settle a saddle, and its search for lower states, in the DFT code, 7 runs (109 atoms): 53 to 96 s each on one H100.", "RPBE single points that steer the search in the DFT code, 4 runs (109 atoms): 13 to 33 s each on one H100.", "search for sites and paths on the learned potential PET-MAD-S v1.6.0, corrected to the DFT points so far (109 atoms): 402 s on 16 vCPUs (Intel Xeon)."]}